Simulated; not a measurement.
{"formula": "Bi14PdBr16", "space_group": "P-1", "property": "spin–orbit splittings at the band edges", "method": {"name": "r²SCAN with spin–orbit coupling", "program": "dft", "known_error": "In our tests on 11 semiconductors with no atom heavier than tellurium, r²SCAN's split-off energies were typically 5% under the measured ones (in Carrier and Wei, arXiv:cond-mat/0403409), while its gaps are usually too narrow, and its spin splittings have had only one test against measurement (Sakano et al., arXiv:1205.3005)."}, "notes": ["The bands, and so the gap, were made self-consistent with spin–orbit coupling, with no atom moved.", "The crystal has an inversion, which with time reversal keeps every level twofold, so no band's spins are split.", "Coordinates of k are in the reciprocal axes of the conventional cell.", "The remaining notes are on the crystal's structure and ground state.", "Without spin–orbit coupling, the gap in r²SCAN+rVV10 of a compound of Pb, Bi or Po can be far wider than the real one, as it is in PbTe and Bi₂Te₃.", "With spin–orbit coupling a gap in r²SCAN+rVV10 is usually too narrow, so it needn't be nearer the real one than the gap without."], "caution": "The crystal's structure or ground state is in some doubt; see the notes after the results.", "structure": {"cell": {"a": 10.794, "b": 10.954, "c": 11.129, "alpha": 118.42, "beta": 108.94, "gamma": 91.59}, "sites": [["Bi", "2i", 0.0001, 0.8112, 0.699], ["Bi", "2i", 0, 0.3056, 0.0927], ["Bi", "2i", 0.1546, 0.9389, 0.236], ["Bi", "2i", 0.1556, 0.1248, 0.8945], ["Bi", "2i", 0.2538, 0.9022, 0.9875], ["Bi", "2i", 0.351, 0.3937, 0.7857], ["Bi", "2i", 0.3751, 0.6596, 0.5256], ["Pd", "1a", 0, 0, 0], ["Br", "2i", 0.1288, 0.6733, 0.3637], ["Br", "2i", 0.1688, 0.1374, 0.6001], ["Br", "2i", 0.2056, 0.515, 0.6165], ["Br", "2i", 0.205, 0.4743, 0.9618], ["Br", "2i", 0.3684, 0.3752, 0.2928], ["Br", "2i", 0.4213, 0.9249, 0.7734], ["Br", "2i", 0.4943, 0.2141, 0.5792], ["Br", "2i", 0.4948, 0.3026, 0.9839]], "relaxed_in": "r²SCAN+rVV10", "starting_structure": "a measured one from the Crystallography Open Database"}, "values": {"r²SCAN_gap_without_the_coupling_eV": 1.27, "r²SCAN_gap_with_the_coupling_eV": 0.9, "valence_top_at": "zone-boundary point k = (0, 0, 0.5)", "conduction_bottom_at": "zone-boundary point k = (0.5, 0, −0.5)", "valence_spin_splitting_meV": 0, "valence_spin_splitting_coefficient_α_eV_Å": 0, "conduction_spin_splitting_meV": 0, "conduction_spin_splitting_coefficient_α_eV_Å": 0}, "ground_state": {"method": "r²SCAN+rVV10", "program": "dft", "energy_above_hull_meV_per_atom": 17, "magnetic_order": "none"}, "notes_on_the_results": {"notes": ["Without the coupling, the valence edge at the zone-boundary point k = (0, 0, 0.5) has three levels within 238 meV. With it, the second pair of levels there lies 367 meV lower than the first, and the third 886 meV lower. The closest fit to one threefold level has a split-off energy of 678 meV. That doesn't count as a value, since the fit misses one of the levels by 103 meV.", "Without the coupling, the conduction edge isn't a threefold level that lies clear of the other bands, so it gets no split-off energy.", "The remaining notes are on the crystal's structure and ground state.", "The ground state's band edges weren't searched for again with spin–orbit coupling, so its gap with that may be too wide."]}, "run_times": {"this_property": ["r²SCAN single point, 2 runs (31 atoms): 13 s (12 k-points) and 28 s (48 k-points) on 16 vCPUs (AMD EPYC).", "r²SCAN single point with band energies, 3 runs (31 atoms, 12 k-points): from 21 s (bands at 15 k-points) to 46 s (bands at 79 k-points) on 16 vCPUs (AMD EPYC), summing to 1.8 min.", "r²SCAN+SOC single point with band energies (31 atoms, 12 k-points, with a search for the band edges over many further k-points): 96 s on 16 vCPUs (AMD EPYC).", "Together these used 65 vCPU-minutes."]}}